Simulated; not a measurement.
{"formula": "NaLuFeO3", "space_group": "Cmcm", "property": "relaxed structure and formation energy", "method": {"name": "r²SCAN+U (U = 2.5 eV on Fe)", "program": "dft", "known_error": "On oxides and halides with a U in our tests, it missed measured formation enthalpies by 0.03 eV per atom and volumes by 1% on average. Its competing phases and elements may have used any of our builds. Put on one zero, their energies agreed within 0.13 meV per atom in nine of ten, but about one magnetic run in fifty ended in another state."}, "notes": ["The hull is built from a list of measured and predicted phases of these elements, in the same method. Most of those were relaxed by a learned potential and then loosely by DFT, which in a few left the potential's cell as it was.", "The energies of the metals with a U, and of O₂, F₂ and Cl₂, each have a shift that is fitted to measured formation enthalpies.", "A label such as O1 counts that element's sites, in the structure's order.", "The formation energy is relative to bcc Na, hcp Lu (ferromagnetic in r²SCAN, unlike the real metal; the moments lower that metal by about 25 meV per Lu atom), Fe's fitted energy and O₂'s fitted energy.", "Our list of phases has no other structure of this formula, so none was compared.", "Its gap is called direct or indirect in the zone of the magnetic cell, which is twice as large as the crystal's primitive cell and folds its bands.", "In our tests on oxides, the gap in r²SCAN with a U missed measured ones by 0.5 eV on average, and was about as often too wide as too narrow.", "r²SCAN+U can choose the wrong magnetic order, or give one to a crystal that really has none."], "caution": "Some of these results are doubtful; see the notes after them.", "values": {"formation_energy_eV_per_atom": -2.357, "energy_above_hull_meV_per_atom": 236, "band_gap_eV": 1.85, "gap_is_direct": false, "least_direct_gap_eV": 1.88, "density_g_per_cm3": 5.36, "volume_Å3_per_atom": 15.58, "magnetic_order": "antiferromagnetic", "kind_of_order_is_decided_in_this_method": true, "net_moment_μB_per_formula_unit": 0.0, "dimensions_of_bonding": 2, "is_polar": false, "nearest_neighbours_Å": {"Fe–O": 1.87, "Lu–O": 2.18, "Na–O": 2.42}, "neighbours": {"Na": "4 O (2 at 2.42 and 2 at 2.53 Å) [NaO₄, all to one side, with angles of 82, 91 and 156°]", "Lu": "6 O (2 at 2.18 and 4 at 2.24 Å) [LuO₆ octahedron, angles 80 to 100°]", "Fe": "4 O (2 at 1.87 and 2 at 2.28 Å, the nearest two 172° apart) [FeO₄, with angles of 93, 98 and 172°]", "O1": "2 Lu at 2.18 Å, 2 Fe at 2.28 Å and 2 Na at 2.42 Å", "O2": "1 Fe at 1.87 Å, 2 Lu at 2.24 Å and 1 Na at 2.53 Å"}, "shortest_distances_of_other_pairs_Å": {"Lu–Fe": 3.05, "Na–Fe": 3.2, "Na–Lu": 3.37, "Na–Na": 3.44, "Lu–Lu": 3.44, "Fe–Fe": 3.44}, "lowest_mixture_of_other_formulas": [{"formula": "NaFeO2", "space_group": "R-3m", "share_of_atoms": 0.444, "formation_energy_eV_per_atom": -1.797, "structure_is_from": "the Materials Project"}, {"formula": "Lu2O3", "space_group": "Ia-3", "share_of_atoms": 0.278, "formation_energy_eV_per_atom": -3.949, "structure_is_from": "the Materials Project"}, {"formula": "NaLuO2", "space_group": "R-3m", "share_of_atoms": 0.222, "formation_energy_eV_per_atom": -3.136, "structure_is_from": "the Materials Project"}, {"formula": "Fe", "share_of_atoms": 0.056}], "energy_above_that_mixture_meV_per_atom": 236}, "structure": {"cell": {"a": 3.441, "b": 12.502, "c": 8.693}, "sites": [["Na", "4c", 0, 0.346, 0.25], ["Lu", "4a", 0, 0, 0], ["Fe", "4c", 0, 0.6019, 0.25], ["O", "4c", 0, 0.9821, 0.25], ["O", "8f", 0, 0.388, 0.5352]], "relaxed_in": "r²SCAN+U (U = 2.5 eV on Fe)", "before_relaxation": {"source": "a calculated one from the Open Quantum Materials Database", "space_group": "Cmcm", "cell": {"a": 3.441, "b": 10.805, "c": 8.796}, "sites": [["Na", "4c", 0, 0.3194, 0.25], ["Lu", "4a", 0, 0, 0], ["Fe", "4c", 0, 0.5986, 0.25], ["O", "4c", 0, 0.9734, 0.25], ["O", "8f", 0, 0.3741, 0.5396]]}}, "notes_on_the_results": {"notes": ["DFT reaches this structure both by itself and after a learned potential has taken the relaxation's first steps. No distortion of lower symmetry was looked for, except any that an order of spins or orbitals brings, so the crystal may be unstable against one.", "Through its 4 O, Na shares edges with 4 Lu and 1 Fe, and corners with 2 Na (Na–O–Na 91°) and 4 Fe. Through its 6 O, Lu shares edges with 4 Na, 2 Lu and 4 Fe, and corners with 2 Lu (Lu–O–Lu 168°). Through its 4 O, Fe shares edges with 1 Na and 4 Lu, and corners with 4 Na and 2 Fe (Fe–O–Fe 98°).", "The strongest bonds, judged by their lengths, form layers, and the shortest contact between those is Na–Fe at 3.50 Å.", "The lowest calculated mixture of competing phases rests on the fitted energy of Fe, with which that metal's compounds are usually off by 0.1 eV for each of its atoms, and seldom by over 0.3. Alloys and other metal-rich compounds of Fe are left out in r²SCAN+U, and one of them might lower the mixture.", "Occupations of the d shells' natural orbitals, out of 1 for each spin, with U = 2.5 eV on Fe: Fe, majority 0.99 × 4, 0.91 and minority 0.98, 0.20, 0.10, 0.09, 0.04.", "The electrons with a U may settle in several states, and this is the lowest that a search found in this cell."]}, "run_times": {"relaxation_and_ground_state": ["The learned potential PET-OMat, first guess at the structure, which DFT may not use (12 atoms): 9 s on 4 vCPUs (Intel Xeon).", "r²SCAN+U single point, 18 runs: from 10 s (12 atoms, 81 k-points, light settings) to 35 s (12 atoms, 160 k-points, spin-polarised, light settings) on 4 vCPUs (Intel Xeon), summing to 7.0 min.", "r²SCAN+U single point, 10 runs (spin-polarised, light settings): from 10 s (24 atoms, 40 k-points) to 28 s (48 atoms, 36 k-points) on 16 vCPUs (Intel Xeon), summing to 3.0 min.", "r²SCAN+U search for the lowest filling of the orbitals, 3 runs (spin-polarised, light settings): from 28 s (24 atoms, 8 k-points) to 2.0 min (12 atoms, 20 k-points) on 4 vCPUs (Intel Xeon), summing to 3.5 min.", "r²SCAN+U relaxation, 7 runs (spin-polarised): from 8 s (12 atoms, 48 k-points, 2 steps) to 44 s (24 atoms, 120 k-points, 2 steps) on 16 vCPUs (Intel Xeon), summing to 2.6 min.", "r²SCAN+U relaxation (12 atoms, 48 k-points, spin-polarised, 7 steps): 43 s on 4 vCPUs (Intel Xeon).", "r²SCAN+U single point with band energies, 2 runs (24 atoms, 120 k-points, spin-polarised): 29 s (bands at 87 k-points) and 44 s (bands at 40 k-points) on 16 vCPUs.", "Together these used 2.6 vCPU-hours."]}}